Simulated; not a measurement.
{"formula": "Ra3CdTa2O9", "space_group": "P-3m1", "property": "orbital make-up of the electronic states", "method": {"name": "r²SCAN, with Löwdin's projections of the states", "program": "our DFT code", "known_error": "In our tests on 61 crystals, our DFT code and VASP agreed within 0.05 eV on a centre and 1 point on a share nine times in ten, but another choice of orbitals often changes a share by 10 to 60% of itself, and typically moves a centre by 0.1 eV, or by 0.3 for an early metal's d and 0.7 for a metal's p."}, "notes": ["Our DFT code projects the states on free atoms' orbitals, made orthogonal by Löwdin's method, and our own script averages over energy, so counts and shares are approximate.", "A shell's centre is the mean energy of the middle 80% of its filled states, over all its element's atoms, and its marks are the means around their 10% and 90% points. Its count includes its share of the bonds, so a formally empty shell has one too.", "What a shell has below the lowest energy that is counted, as in the 2s bands of N, O and F, is left out, so its count can be short.", "In our tests against measurement (in arXiv:1505.05245 and arXiv:2007.11150), r²SCAN put the d states of Zn and Cd 1.6 to 3.2 eV too high.", "Energies are from the valence-band top, and states are counted down to −12 eV, or −17 for Cd 4d. A shell may have gaps between its marks, so its centre is a mean and needn't be a level. Weight in a distant band can pull a mark far out, and the centre too.", "The shares of the highest filled and the lowest empty state are means over any states that are degenerate with them. Those within 0.3 eV can differ, since a flatter band nearby can outweigh that state.", "The rest of the states lies in shells that aren't named, such as most elements' outer s, or in no orbital, as between the atoms. Most metals' empty p shells aren't projected on, so their neighbours' counts and shares take in part of that weight.", "The empty d shell of Ra is projected on for the shares, and not for the counts.", "The d shell of Ra is wide enough to take in part of the neighbours' states, so its weight in the filled states can be too high.", "These states are calculated without spin–orbit coupling, which would split Ta 5d.", "The remaining notes are on the crystal's structure and ground state.", "Nearly all the compounds of Ra from which the hull is built are copies of like elements' compounds, so a missing competing phase is likelier than usual.", "In a wide-gap oxide of Ti, V, Nb, Ta, Mo or W, the gap in r²SCAN is typically 0 to 15% below the measured edge of absorption, by our tests.", "With spin–orbit coupling a gap in r²SCAN is usually too narrow, so it needn't be nearer the real one than the gap without."], "structure": {"cell": {"a": 5.954, "c": 7.346}, "sites": [["Ra", "1a", 0, 0, 0], ["Ra", "2d", "1/3", "2/3", 0.3369], ["Cd", "1b", 0, 0, 0.5], ["Ta", "2d", "1/3", "2/3", 0.8323], ["O", "3e", 0.5, 0, 0], ["O", "6i", 0.1781, 0.8219, 0.6873]], "relaxed_in": "r²SCAN", "starting_structure": "a guess, made by putting other elements into another crystal's structure, with its cell estimated from like compounds, by learned potentials and a fit to DFT's volumes"}, "values": {"filled_shells": {"Cd 4d": {"electrons_per_atom": 10.0, "centre_eV": -6.19, "lower_mark_eV": -6.5, "upper_mark_eV": -4.5}, "Ta 5d": {"electrons_per_atom": 2.4, "centre_eV": -3.04, "lower_mark_eV": -5.4, "upper_mark_eV": -1.9}, "O 2p": {"electrons_per_atom": 5.1, "centre_eV": -1.68, "lower_mark_eV": -4.1, "upper_mark_eV": -0.3}}, "shares_within_0.3_eV_of_the_valence_band_top_percent": {"O 2p": 94, "Cd 4d": 2, "Ra 6d": 1, "the rest": 3}, "shares_within_0.3_eV_of_the_conduction_band_bottom_percent": {"Ta 5d": 71, "O 2p": 15, "Ra 6d": 8, "the rest": 5}, "shares_of_the_highest_filled_state_percent": {"O 2p": 98, "Cd 4d": 1, "the rest": 1}, "shares_of_the_lowest_empty_state_percent": {"Ta 5d": 68, "O 2p": 16, "Ra 6d": 7, "the rest": 8}}, "ground_state": {"method": "r²SCAN", "program": "our DFT code", "energy_above_hull_meV_per_atom": 0, "magnetic_order": "none"}, "run_times": {"this_property": ["Our DFT code, r²SCAN single point with density of states, 2 runs (15 atoms, 100 k-points, 968-point k-mesh for the density of states): 23 to 43 s each on 16 vCPUs (Intel Xeon).", "Of these, the runs added for the analysis of the shells (methods run: r²SCAN) used 6.1 vCPU-minutes.", "Of these, the runs added for the analysis of the band edges (methods run: r²SCAN) used 11 vCPU-minutes.", "A calculation may also rest on runs that weren't added for it."]}}